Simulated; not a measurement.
{"property": "hyperfine couplings of a paramagnetic defect, as ESR and ENDOR would see them", "host": "β-Ga₂O₃", "formula": "Ga2O3", "defect": "In on a site of Ga next to S on a site of O", "symbol": "In_Ga–S_O", "charge": 1, "spin_S": "1/2", "lies_on": "site 1 of O's 3 kinds (3 Ga at a mean 1.91 Å in the crystal) and site 2 of Ga's 2 kinds (6 O at a mean 2.00 Å in the crystal)", "method": "Every coupling is calculated by DFT, and not measured, in the plane-wave PAW program VASP 6.6.1 (a patched build), with the tensors as in Szász, Hornos, Marsman and Gali (Phys. Rev. B 88, 075202). Each is under its method's name: the screened hybrid HSE06; DD-PBE0, an unscreened hybrid with a share of 1/ε∞ = 0.265 of exact exchange (with ε∞ from r²SCAN in our DFT code); the meta-GGA r²SCAN; or the GGA PBEsol. With less exact exchange a trapped carrier tends to spread further. The cell has 170 sites, on r²SCAN's lattice from our DFT code, with the Γ point alone, a cutoff of 405 eV and the PAW files Ga_d_GW, In_d, O and S_GW. The starting structure and the spin came from an earlier search over sites, shapes and spins, in r²SCAN and HSE06 in our DFT code. HSE06 relaxed it at that spin, aiming at forces under 0.05 eV/Å. Each method was then made self-consistent at that one structure and spin, from HSE06's orbitals. The contact term includes VASP's perturbative term for the core's polarisation at O, which VASP finds with a GGA's potential in every method. It leaves out the frozen core's polarisation at Ga, In and S. The calculation is scalar-relativistic, with no spin–orbit coupling, and so has no g shift and no orbital term. It has no vibrations either. Nuclear spins, moments and abundances are from EasySpin's table, after Stone (IAEA INDC(NDS)-0658 and 0650).", "lab_check": "For nuclei other than transition-metal guests' own, the method passed its check against 73 measured couplings of 45 centres: HSE06's median error in a coupling's size was 7%, with 65 within 30%. DD-PBE0's was 7%, r²SCAN's 10% and PBEsol's 19%. HSE06's median error in 16 measured quadrupole couplings' sizes was 8%, and 58 of 71 centres had the point group of their source's model. Signs weren't checked, and many of the measured values were read from abstracts or from others' tables. Another 8 measured centres have no finished calculation.", "known_error": "In tests in HSE06 on a few centres, the largest coupling of the atom with the most spin changed by up to 7% in a cell twice as large (5 centres, in SiC, AlN, Si₃N₄ and HfO₂), by up to 3% with a higher cutoff and finer grids (9 centres), and by under 1% when relaxed further (10). In the first two of those tests, weaker couplings changed by up to 11% and 6%. All of those were at the Γ point. For five more centres in smaller cells of InGaZnO₄, In₂O₃ and ZnO, three of them at a mean-value point, the higher cutoff and finer grids changed none by over 4%. In narrower gaps the spin reaches further, and the errors are larger: for Se⁺ in Si, in PBEsol, 512 sites on a mesh changed the nearest Si's coupling by about 20%, and a weaker one by over a factor of two. Each PAW file was tested on a few small radicals or free ions, against all-electron X2C in PySCF in the same functional, with the coupling's operator by our own code. Each isotope below has VASP's error in a for the worst test with s-like spin, and for the worst with pure p or d spin, whose a comes from polarisation alone, where there was such a test. Those errors are percentages of the all-electron HSE06 value, and a positive one lies on the side away from zero. With p or d spin, much of r²SCAN's and PBEsol's difference from HSE06 in a is this error in the core's treatment, so b and the atoms' spins compare the functionals more fairly. The field gradients weren't tested in that way. Quadrupole couplings of B, Zn, Ga, Ge and In may be somewhat off. Searching 61 defects again, with three times the random moves, found a lower state at 7 of their 183 stable charges (4%).", "definitions": "Couplings are for H = S·A·I, with the state's whole spin S, and include the sign of the isotope's magnetic moment. The isotropic part a is the contact term. The axial part b is half of the dipolar principal value of largest size, so an axial tensor has a + 2b along its axis and a − b across it. At g = 2, 28.0 MHz splits a line by 1 mT. Vzz is the electric field gradient's principal value of largest size, and η is |Vxx − Vyy|/|Vzz|. In the methods other than HSE06, b and Vzz are from the principal values whose axes lie nearest to HSE06's. An atom's spin is the net spin, in electrons, of all the space that is nearer to it than to any other atom, so a vacancy's is shared among its neighbours. The parts by angular momentum are those within its PAW sphere, which misses much of a diffuse orbital and can take in some of a neighbour's. Places are in Å from the defect's middle. They and the axes are in the Cartesian frame of the primitive cell below. A small v is a vacancy.", "notes": ["In the search this charge was never the lowest, at any Fermi level in the gap, so it would be seen only out of equilibrium, as after light or irradiation."], "structure_in_HSE06": {"in_words": "One In lies on a 6-fold site of Ga, with 5 O at 2.06 to 2.18 Å and 1 S at 2.53 Å. One S lies 0.63 Å from a 3-fold site of O, with 3 Ga at 2.23 to 2.88 Å, 3 O at 2.39 to 2.84 Å and 1 In at 2.53 Å. Those two atoms are 2.53 Å apart.", "atoms_as_element_x_y_z_spin": ["In -0.45 0.91 0.75 0.04", "S 0.45 -0.91 -0.75 0.47", "O -2.45 0.82 0.25 0.02", "O -0.04 2.50 -0.54 0.02", "O -0.58 2.49 2.16 0.00", "O 1.59 0.87 1.44 0.01", "O -0.57 -0.79 2.12 0.02", "Ga -0.67 -0.70 -2.67 0.00", "Ga -0.46 -2.38 0.82 0.00", "O 2.31 -2.11 -1.64 0.35"]}, "spin_on_all_atoms_by_element": {"HSE06": {"Ga": 0.0, "In": 0.04, "O": 0.49, "S": 0.47}, "DD-PBE0": {"Ga": 0.0, "In": 0.04, "O": 0.49, "S": 0.48}, "r²SCAN": {"Ga": 0.0, "In": 0.04, "O": 0.51, "S": 0.46}, "PBEsol": {"Ga": 0.01, "In": 0.04, "O": 0.53, "S": 0.42}}, "isotopes": {"³³S": {"I": "3/2", "γ/2π_MHz/T": 3.272, "Q_barn": -0.0678, "natural_abundance_percent": 0.76, "tests_on_radicals": {"with s-like spin": {"all_electron_a_in_HSE06_MHz": 230, "VASP's_error_percent": {"HSE06": 1, "r²SCAN": -3, "PBEsol": 3}}, "with pure p spin": {"all_electron_a_in_HSE06_MHz": 34.3, "VASP's_error_percent": {"HSE06": -1, "r²SCAN": -18, "PBEsol": 18}}, "VASP's_error_in_b_in_HSE06_percent": 0}}, "¹¹⁵In": {"I": "9/2", "γ/2π_MHz/T": 9.386, "Q_barn": 0.77, "natural_abundance_percent": 95.71, "tests_on_radicals": {"with s-like spin": {"all_electron_a_in_HSE06_MHz": 3007, "VASP's_error_percent": {"HSE06": -3, "r²SCAN": 0, "PBEsol": 1}}, "with pure p spin": {"all_electron_a_in_HSE06_MHz": -489, "VASP's_error_percent": {"HSE06": -3, "r²SCAN": 2, "PBEsol": -2}}, "VASP's_error_in_b_in_HSE06_percent": 0}}, "¹⁷O": {"I": "5/2", "γ/2π_MHz/T": -5.774, "Q_barn": -0.0256, "natural_abundance_percent": 0.038, "tests_on_radicals": {"with s-like spin": {"all_electron_a_in_HSE06_MHz": -275, "VASP's_error_percent": {"HSE06": 3, "r²SCAN": 15, "PBEsol": 6}}, "with pure p spin": {"all_electron_a_in_HSE06_MHz": -58.8, "VASP's_error_percent": {"HSE06": 5, "r²SCAN": 69, "PBEsol": 19}}, "VASP's_error_in_b_in_HSE06_percent": 2}}, "⁶⁹Ga": {"I": "3/2", "γ/2π_MHz/T": 10.248, "Q_barn": 0.171, "natural_abundance_percent": 60.108, "tests_on_radicals": {"with s-like spin": {"all_electron_a_in_HSE06_MHz": 1783, "VASP's_error_percent": {"HSE06": -1, "r²SCAN": -3, "PBEsol": 0}}, "with pure p spin": {"all_electron_a_in_HSE06_MHz": -310, "VASP's_error_percent": {"HSE06": 22, "r²SCAN": 31, "PBEsol": 5}}, "VASP's_error_in_b_in_HSE06_percent": -2}}}, "about_the_shells": "No symmetry was imposed on the runs. The approximate point group has those of the crystal's operations that keep the nearby atoms within 0.07 Å (0.2 Å in a flexible network, if its bonds match), and the main spins and their couplings within 15%, in HSE06 or on a mesh if one was run. Spins and tensors are averaged over it, since the supercell and its k-point often have less symmetry than the defect. Where they split like nuclei by more than that, the group found is too low. A shell is the nuclei of one element that lie about as far from the defect's middle and whose principal values match within about 5% of the largest, by symmetry or by chance. Its values are their mean, and its place, neighbours and axis are those of one of them. Only the defect's own atoms, those with the most spin and the most strongly coupled are given, and none that lies nearly as close to the defect's image in the next cell. The values are for one frozen structure, whose spin can be gathered on fewer atoms than ESR finds. A real centre that hops or tunnels between like distortions shows their average, and one on another of the host's sites may differ.", "approximate_point_group": "C1", "shells": [{"nucleus": "³³S", "count": 1, "role": "the defect's own and the one with the most spin in HSE06", "place_Å": "0.45 -0.91 -0.75", "neighbours": "2 Ga at 2.23 to 2.34 Å, 1 O at 2.39 Å and 1 In at 2.53 Å", "spin_on_each_atom": {"HSE06": 0.473, "DD-PBE0": 0.476, "r²SCAN": 0.456, "PBEsol": 0.422}, "spin_in_its_sphere_in_HSE06": {"s": 0.027, "p": 0.3, "d": 0.002}, "isotropic_a_MHz": {"HSE06": 107, "DD-PBE0": 108, "r²SCAN": 118, "PBEsol": 90.9}, "axial_b_MHz": {"HSE06": 47.9, "DD-PBE0": 48.2, "r²SCAN": 45.4, "PBEsol": 42.9}, "principal_values_in_HSE06_MHz": [203, 59.6, 58.7], "axis_of_b_in_HSE06": "0.84 -0.45 -0.30", "quadrupole_coupling_eQVzz/h_MHz": {"HSE06": -29.2, "DD-PBE0": -29.4, "r²SCAN": -27.1, "PBEsol": -26.1}, "η_in_HSE06": 0.43}, {"nucleus": "¹¹⁵In", "count": 1, "role": "the defect's own", "place_Å": "-0.45 0.91 0.75", "from_the_nearest_atom_with_the_most_spin_Å": 2.53, "neighbours": "5 O at 2.06 to 2.18 Å and 1 S at 2.53 Å", "spin_on_each_atom": {"HSE06": 0.04, "DD-PBE0": 0.04, "r²SCAN": 0.036, "PBEsol": 0.038}, "spin_in_its_sphere_in_HSE06": {"s": 0.003, "p": 0.013, "d": 0.014}, "isotropic_a_MHz": {"HSE06": 65.9, "DD-PBE0": 66.2, "r²SCAN": 36.2, "PBEsol": 85.5}, "axial_b_MHz": {"HSE06": 23.0, "DD-PBE0": 23.2, "r²SCAN": 21.1, "PBEsol": 20.9}, "principal_values_in_HSE06_MHz": [112, 43.8, 41.9], "axis_of_b_in_HSE06": "-0.20 0.74 0.65", "quadrupole_coupling_eQVzz/h_MHz": {"HSE06": 115, "DD-PBE0": 116, "r²SCAN": 103, "PBEsol": 101}, "η_in_HSE06": 0.45}, {"nucleus": "¹⁷O", "count": 1, "place_Å": "2.31 -2.11 -1.64", "from_the_nearest_atom_with_the_most_spin_Å": 2.39, "neighbours": "3 Ga at 1.89 to 2.09 Å", "spin_on_each_atom": {"HSE06": 0.355, "DD-PBE0": 0.356, "r²SCAN": 0.342, "PBEsol": 0.315}, "spin_in_its_sphere_in_HSE06": {"s": 0.014, "p": 0.306}, "isotropic_a_MHz": {"HSE06": -100.0, "DD-PBE0": -101, "r²SCAN": -109, "PBEsol": -72.2}, "core's_part_of_a_in_HSE06_MHz": 49.9, "axial_b_MHz": {"HSE06": -58.3, "DD-PBE0": -58.7, "r²SCAN": -55.9, "PBEsol": -49.3}, "principal_values_in_HSE06_MHz": [-217, -42.3, -41.1], "axis_of_b_in_HSE06": "0.87 -0.38 -0.32", "quadrupole_coupling_eQVzz/h_MHz": {"HSE06": 4.45, "DD-PBE0": 4.47, "r²SCAN": 4.15, "PBEsol": 3.87}, "η_in_HSE06": 0.91}, {"nucleus": "⁶⁹Ga", "count": 1, "place_Å": "2.85 -2.20 0.17", "from_the_nearest_atom_with_the_most_spin_Å": 2.88, "neighbours": "4 O at 1.81 to 1.89 Å", "spin_on_each_atom": {"HSE06": -0.005, "DD-PBE0": -0.005, "r²SCAN": -0.004, "PBEsol": -0.002}, "spin_in_its_sphere_in_HSE06": {"s": -0.002, "p": -0.005, "d": -0.001}, "isotropic_a_MHz": {"HSE06": -41.1, "DD-PBE0": -41.2, "r²SCAN": -42.2, "PBEsol": -35.4}, "axial_b_MHz": {"HSE06": -1.16, "DD-PBE0": -1.19, "r²SCAN": -1.25, "PBEsol": -0.83}, "principal_values_in_HSE06_MHz": [-43.4, -40.2, -39.7], "axis_of_b_in_HSE06": "0.53 -0.12 0.84", "quadrupole_coupling_eQVzz/h_MHz": {"HSE06": 19.1, "DD-PBE0": 19.2, "r²SCAN": 18.7, "PBEsol": 18.4}, "η_in_HSE06": 0.74}, {"nucleus": "⁶⁹Ga", "count": 1, "place_Å": "-0.67 -0.70 -2.67", "from_the_nearest_atom_with_the_most_spin_Å": 2.23, "neighbours": "3 O at 1.81 to 1.83 Å and 1 S at 2.23 Å", "spin_on_each_atom": {"HSE06": 0.001, "DD-PBE0": 0.001, "r²SCAN": -0.001, "PBEsol": 0.003}, "spin_in_its_sphere_in_HSE06": {"s": -0.002, "p": -0.004, "d": 0.002}, "isotropic_a_MHz": {"HSE06": -38.7, "DD-PBE0": -38.9, "r²SCAN": -44.0, "PBEsol": -31.4}, "axial_b_MHz": {"HSE06": -1.41, "DD-PBE0": -1.43, "r²SCAN": -1.85, "PBEsol": -1.04}, "principal_values_in_HSE06_MHz": [-41.5, -38.3, -36.3], "axis_of_b_in_HSE06": "0.62 0.14 0.78", "quadrupole_coupling_eQVzz/h_MHz": {"HSE06": 31.0, "DD-PBE0": 31.2, "r²SCAN": 28.9, "PBEsol": 28.3}, "η_in_HSE06": 0.36}, {"nucleus": "⁶⁹Ga", "count": 1, "place_Å": "-0.46 -2.38 0.82", "from_the_nearest_atom_with_the_most_spin_Å": 2.34, "neighbours": "5 O at 1.93 to 2.08 Å and 1 S at 2.34 Å", "spin_on_each_atom": {"HSE06": 0.0, "DD-PBE0": 0.0, "r²SCAN": -0.001, "PBEsol": 0.002}, "spin_in_its_sphere_in_HSE06": {"s": -0.002, "p": -0.003}, "isotropic_a_MHz": {"HSE06": -28.3, "DD-PBE0": -28.6, "r²SCAN": -32.3, "PBEsol": -19.5}, "axial_b_MHz": {"HSE06": 0.43, "DD-PBE0": 0.44, "r²SCAN": 0.5, "PBEsol": 0.34}, "principal_values_in_HSE06_MHz": [-29.1, -28.3, -27.4], "quadrupole_coupling_eQVzz/h_MHz": {"HSE06": -8.11, "DD-PBE0": -8.14, "r²SCAN": -8.53, "PBEsol": -8.23}, "η_in_HSE06": 0.52}, {"nucleus": "⁶⁹Ga", "count": 1, "place_Å": "2.74 -0.62 -2.93", "from_the_nearest_atom_with_the_most_spin_Å": 3.17, "neighbours": "6 O at 1.92 to 2.06 Å", "spin_on_each_atom": {"HSE06": -0.004, "DD-PBE0": -0.004, "r²SCAN": -0.004, "PBEsol": -0.003}, "spin_in_its_sphere_in_HSE06": {"s": -0.002, "p": -0.003}, "isotropic_a_MHz": {"HSE06": -27.3, "DD-PBE0": -27.2, "r²SCAN": -28.5, "PBEsol": -25.4}, "axial_b_MHz": {"HSE06": -0.48, "DD-PBE0": -0.49, "r²SCAN": -0.58, "PBEsol": -0.33}, "principal_values_in_HSE06_MHz": [-28.3, -27.1, -26.5], "axis_of_b_in_HSE06": "0.24 0.76 -0.61", "quadrupole_coupling_eQVzz/h_MHz": {"HSE06": 10.4, "DD-PBE0": 10.4, "r²SCAN": 9.76, "PBEsol": 9.4}, "η_in_HSE06": 0.22}, {"nucleus": "¹⁷O", "count": 1, "place_Å": "-0.57 -0.79 2.12", "from_the_nearest_atom_with_the_most_spin_Å": 3.05, "neighbours": "3 Ga at 1.88 to 2.06 Å and 1 In at 2.18 Å", "spin_on_each_atom": {"HSE06": 0.025, "DD-PBE0": 0.024, "r²SCAN": 0.027, "PBEsol": 0.031}, "spin_in_its_sphere_in_HSE06": {"s": 0.001, "p": 0.021}, "isotropic_a_MHz": {"HSE06": -11.5, "DD-PBE0": -11.6, "r²SCAN": -11.7, "PBEsol": -10.5}, "core's_part_of_a_in_HSE06_MHz": 3.4, "axial_b_MHz": {"HSE06": -4.34, "DD-PBE0": -4.28, "r²SCAN": -4.83, "PBEsol": -5.16}, "principal_values_in_HSE06_MHz": [-20.1, -7.23, -6.99], "axis_of_b_in_HSE06": "0.03 -0.27 0.96", "quadrupole_coupling_eQVzz/h_MHz": {"HSE06": -2.15, "DD-PBE0": -2.14, "r²SCAN": -2.08, "PBEsol": -2.12}, "η_in_HSE06": 0.3}], "agreement_between_methods": {"about": "Each is against HSE06. The overlap is 1 − Σ|s − s′|/Σ(|s| + |s′|) over all atoms, and is 1 where their spins are the same. The counts and the mean are over the shells above that have a principal value of 5 MHz or more in HSE06, and the mean is of the changes' sizes, in the principal value whose axis lies nearest to that of HSE06's largest. DD-PBE0 has nearly HSE06's share of exact exchange in this host, so their agreement is little test.", "DD-PBE0": {"overlap_of_the_atoms'_spins": 1.0, "shells_with_the_same_sign_of_a": "8 of 8", "same_strongest_shell": true, "mean_change_in_the_largest_principal_value_percent": 1}, "r²SCAN": {"overlap_of_the_atoms'_spins": 0.96, "shells_with_the_same_sign_of_a": "8 of 8", "same_strongest_shell": true, "mean_change_in_the_largest_principal_value_percent": 10}, "PBEsol": {"overlap_of_the_atoms'_spins": 0.91, "shells_with_the_same_sign_of_a": "8 of 8", "same_strongest_shell": false, "mean_change_in_the_largest_principal_value_percent": 15}}, "host_crystal": {"space_group": "C2/m", "primitive_cell_Å": ["0.0000 3.0398 0.0000", "-1.3888 0.0000 5.6410", "6.1283 -1.5199 0.0022"], "supercell_matrix": [[-2, -2, -1], [-4, 1, 0], [1, -1, -2]], "nearest_image_Å": 12.6}, "run_times": ["a rough start in PBEsol or PBEsol+U, an HSE06 relaxation, and the couplings in HSE06 and then in the three other methods, in VASP (170 atoms): 7,196 s on 32 vCPUs (AMD EPYC)."]}